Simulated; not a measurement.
{"formula": "Mg2ZnMoO6", "space_group": "R3", "property": "elastic stiffness", "method": {"name": "r²SCAN, from the stresses under strains of about 1% with the atoms relaxed, at 0 K", "program": "dft", "known_error": "In our tests of r²SCAN on semiconductors and insulators without moments, the bulk modulus was typically 6% from the measured one (167 crystals), and the shear modulus 4%, mostly too high (57)."}, "notes": ["The constants are the independent ones, in Voigt's notation, with x along a and y in the plane of a and b.", "The first three moduli are a polycrystal's, as Hill's means of Reuss's and Voigt's bounds, and they give the sound speeds and the Debye temperature. The hydrostatic bulk modulus is a single crystal's, in the limit of zero pressure. The minimum conductivity is Cahill's estimate of what vibrations alone would carry in the same solid fully disordered, at high temperature, and isn't the crystal's.", "An elastically stable crystal can still have unstable vibrations.", "The remaining notes are on the crystal's structure and ground state.", "The gap in r²SCAN is typically 20 to 30% too narrow, by our tests."], "values": {"bulk_modulus_GPa": 86.7, "shear_modulus_GPa": 56.6, "young_modulus_GPa": 140, "poisson_ratio": 0.23, "elastically_stable": true, "elastic_constants_GPa": {"C11": 239, "C12": 88.6, "C13": 18.5, "C33": 122, "C44": 40.0, "C14": 16.4, "C15": 1.3}, "density_g_per_cm3": 4.66, "hydrostatic_bulk_modulus_GPa": 78.9, "bulk_modulus_bounds_GPa": [78.9, 94.5], "shear_modulus_bounds_GPa": [50.7, 62.6], "universal_anisotropy_index": 1.4, "bulk_over_shear_modulus": 1.53, "young_moduli_along_x_y_z_GPa": [192, 192, 120], "linear_compressibilities_along_x_y_z_per_TPa": [2.64, 2.64, 7.4], "longitudinal_sound_speed_km_per_s": 5.9, "transverse_sound_speed_km_per_s": 3.49, "mean_sound_speed_km_per_s": 3.86, "debye_temperature_K": 519, "minimum_lattice_thermal_conductivity_W_per_m_K": 1.5}, "structure": {"cell": {"a": 5.165, "c": 14.15}, "sites": [["Mg", "3a", 0, 0, 0], ["Mg", "3a", 0, 0, 0.4951], ["Zn", "3a", 0, 0, 0.7503], ["Mo", "3a", 0, 0, 0.2918], ["O", "9b", 0.021, 0.3426, 0.9049], ["O", "9b", 0.0477, 0.6746, 0.0602]], "relaxed_in": "r²SCAN", "starting_structure": "a calculated one from the Alexandria database"}, "ground_state": {"method": "r²SCAN", "program": "dft", "energy_above_hull_meV_per_atom": 47, "magnetic_order": "none"}, "run_times": {"this_property": ["r²SCAN relaxation in a fixed cell for the elastic constants, 5 runs (10 atoms, 196 k-points): from 6 s (1 step) to 23 s (6 steps) on 16 vCPUs (AMD EPYC), summing to 91 s."]}}